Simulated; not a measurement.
{"formula": "Mn3B7O13F", "space_group": "R3c", "property": "Bader charges", "method": {"name": "r²SCAN+U (U = 1.7 eV on Mn), with Bader's analysis of the density", "program": "our DFT code", "known_error": "In our tests on over 100 crystals, our DFT code's and VASP's mean charges of an element differed by 0.01 e in the median, and by about 0.3 e at most, in perchlorates, where our DFT code's match a calculation with all the electrons."}, "notes": ["A Bader charge is not an oxidation state: in a salt it's usually smaller, and in an alloy it also counts how the atoms share the space.", "Our own script averages the atoms' charges, and gives any maximum of the density on a bond between two like atoms of a non-metal or metalloid to those atoms.", "The remaining notes are on the crystal's structure and ground state.", "In our tests on oxides of divalent Mn or Ni, the gap in r²SCAN with a U was mostly too narrow, by up to 1.8 eV.", "r²SCAN+U can choose the wrong magnetic order, or give one to a crystal that really has none."], "caution": "The crystal's structure or ground state is in some doubt; see the notes after the results.", "values": {"mean_charges_e": {"Mn": 1.59, "B": 2.44, "O": -1.61, "F": -0.85}, "mean_basin_volumes_Å3": {"Mn": 12.1, "B": 1.2, "O": 12.8, "F": 16.9}}, "structure": {"cell": {"a": 8.627, "c": 21.393}, "sites": [["Mn", "18b", 0.0559, 0.527, 0], ["B", "6a", 0, 0, 0.112], ["B", "18b", 0.0057, 0.4995, 0.2595], ["B", "18b", 0.0996, 0.2028, 0.4809], ["O", "6a", 0, 0, 0.4966], ["O", "18b", 0.0008, 0.1588, 0.6145], ["O", "18b", 0.0242, 0.2274, 0.9239], ["O", "18b", 0.0265, 0.4462, 0.6977], ["O", "18b", 0.0729, 0.3771, 0.1379], ["F", "6a", 0, 0, 0.3026]], "relaxed_in": "r²SCAN+U (U = 1.7 eV on Mn)", "starting_structure": "a guess, made by putting other elements into another crystal's structure, and relaxing or resizing it with learned potentials"}, "ground_state": {"method": "r²SCAN+U", "program": "our DFT code", "energy_above_hull_meV_per_atom": 0, "magnetic_order": "antiferromagnetic", "kind_of_order_is_decided_in_this_method": false}, "notes_on_the_results": {"notes": ["The remaining notes are on the crystal's structure and ground state.", "The magnetic order is undecided, since the lowest states are too close to rank with confidence.", "The gap depends on the order: in r²SCAN+U and on the same k-points, another state, with a net moment of 5.0 μB per formula unit, has a gap that is 0.14 eV narrower."]}, "run_times": {"this_property": ["Our DFT code, r²SCAN+U single point with Bader charges (48 atoms, 108 k-points, spin-polarised): 2.4 min on 16 vCPUs (AMD EPYC)."]}}